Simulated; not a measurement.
{"formula": "C8H5Cl2NO2S4", "space_group": "P-1", "property": "orbital make-up of the electronic states", "method": {"name": "r²SCAN+rVV10, with Löwdin's projections of the states", "program": "our DFT code", "known_error": "In our tests on 61 crystals, our DFT code and VASP agreed within 0.05 eV on a centre and 1 point on a share nine times in ten, but another choice of orbitals often changes a share by 10 to 60% of itself, and typically moves a centre by 0.1 eV, or by 0.3 for an early metal's d and 0.7 for a metal's p."}, "notes": ["Our DFT code projects the states on free atoms' orbitals, made orthogonal by Löwdin's method, and our own script averages over energy, so counts and shares are approximate.", "A shell's centre is the mean energy of the middle 80% of its filled states, over all its element's atoms, and its marks are the means around their 10% and 90% points. Its count includes its share of the bonds, so a formally empty shell has one too.", "Energies are from the valence-band top, and states are counted down to −12 eV. A shell may have gaps between its marks, so its centre is a mean and needn't be a level. Weight in a distant band can pull a mark far out, and the centre too.", "The shares of the highest filled and the lowest empty state are means over any states that are degenerate with them. Those within 0.3 eV can differ, since a flatter band nearby can outweigh that state.", "The rest of the states lies in shells that aren't named, such as most elements' outer s, or in no orbital, as between the atoms.", "The remaining notes are on the crystal's structure and ground state.", "In a crystal of molecules, the gap in r²SCAN+rVV10 was typically 35 to 45% narrower than by G₀W₀ in our tests."], "caution": "Some of these results are doubtful; see the notes after them.", "values": {"filled_shells": {"C 2p": {"electrons_per_atom": 2.5, "centre_eV": -5.9, "lower_mark_eV": -10.0, "upper_mark_eV": -2.0}, "H 1s": {"electrons_per_atom": 0.7, "centre_eV": -5.56, "lower_mark_eV": -10.6, "upper_mark_eV": -3.1}, "O 2p": {"electrons_per_atom": 4.6, "centre_eV": -4.2, "lower_mark_eV": -7.4, "upper_mark_eV": -1.3}, "N 2p": {"electrons_per_atom": 3.5, "centre_eV": -5.41, "lower_mark_eV": -10.7, "upper_mark_eV": -0.3}, "S 3p": {"electrons_per_atom": 3.8, "centre_eV": -4.0, "lower_mark_eV": -7.8, "upper_mark_eV": -1.0}, "Cl 3p": {"electrons_per_atom": 4.9, "centre_eV": -4.29, "lower_mark_eV": -7.8, "upper_mark_eV": -2.4}}, "shares_within_0.3_eV_of_the_valence_band_top_percent": {"N 2p": 30, "S 3p": 25, "C 2p": 24, "O 2p": 10, "H 1s": 3, "Cl 3p": 3, "the rest": 4}, "shares_within_0.3_eV_of_the_conduction_band_bottom_percent": {"C 2p": 54, "S 3p": 23, "O 2p": 10, "Cl 3p": 5, "the rest": 7}, "shares_of_the_highest_filled_state_percent": {"S 3p": 33, "N 2p": 25, "C 2p": 23, "O 2p": 11, "H 1s": 2, "Cl 3p": 2, "the rest": 4}, "shares_of_the_lowest_empty_state_percent": {"C 2p": 55, "S 3p": 24, "O 2p": 8, "Cl 3p": 5, "the rest": 8}}, "structure": {"cell": {"a": 7.634, "b": 8.015, "c": 10.053, "alpha": 85.49, "beta": 88.16, "gamma": 84.46}, "sites": [["C", "2i", 0.0414, 0.2245, 0.1993], ["C", "2i", 0.1437, 0.7494, 0.835], ["C", "2i", 0.1748, 0.7229, 0.9687], ["C", "2i", 0.2287, 0.6688, 0.5043], ["C", "2i", 0.2588, 0.6325, 0.637], ["C", "2i", 0.2882, 0.4566, 0.6821], ["C", "2i", 0.4097, 0.9976, 0.7957], ["C", "2i", 0.4327, 0.8309, 0.7339], ["H", "2i", 0.2983, 0.0761, 0.7519], ["H", "2i", 0.3865, 0.9841, 0.9034], ["H", "2i", 0.4783, 0.8498, 0.6301], ["H", "2i", 0.4723, 0.9367, 0.2231], ["H", "2i", 0.467, 0.2564, 0.2149], ["O", "2i", 0.1015, 0.1988, 0.3112], ["O", "2i", 0.3216, 0.3983, 0.7953], ["N", "2i", 0.2659, 0.7546, 0.7288], ["S", "2i", 0.002, 0.7272, 0.0834], ["S", "2i", 0.1881, 0.2394, 0.0582], ["S", "2i", 0.2213, 0.5085, 0.4012], ["S", "2i", 0.2647, 0.3202, 0.5512], ["Cl", "2i", 0.1922, 0.8667, 0.4315], ["Cl", "2i", 0.374, 0.6774, 0.0405]], "relaxed_in": "r²SCAN+rVV10", "starting_structure": "a measured one from the Crystallography Open Database"}, "ground_state": {"method": "r²SCAN+rVV10", "program": "our DFT code", "energy_above_hull_meV_per_atom": 315, "magnetic_order": "none"}, "notes_on_the_results": {"notes": ["What a shell has below the lowest energy that is counted, as in the 2s bands of N, O and F, is left out, so its count can be short. That limit may run through a band here, so the marks and centres of C 2p, H 1s and N 2p may depend on it.", "The remaining notes are on the crystal's structure and ground state.", "Its volume ends 6% smaller than in the measured structure from which it began. The calculation leaves out thermal and zero-point expansion."]}, "run_times": {"this_property": ["Our DFT code, r²SCAN+rVV10 single point with density of states (44 atoms, 48 k-points, 336-point k-mesh for the density of states): 2.5 min on 16 vCPUs (Intel Xeon)."]}}